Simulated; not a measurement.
{"material": "amorphous B₀.₈Ta₀.₂O₁.₇ on GaN", "family": "amorphous insulators on GaN and silicon carbide", "design": {"channel": "GaN", "host": "B", "guest": "Ta", "share": 0.2, "nitrogen": 0}, "what": "one periodic stack of amorphous B₀.₈Ta₀.₂O₁.₇ and GaN(0001), with two interfaces", "formula": "Ga120Ta9B37H18N120O87", "method": "Quenched from the melt with the learned potential PET-MAD, and partly relaxed in r²SCAN with the channel's inner planes held. The barriers use this stack's line-up, HSE06 edges for the channel, and dielectric-dependent PBE0 edges for the vibrating glass. The channel is two mirrored halves, whose backs are capped with hydrogen and face each other across a gap.", "check_against_measurements": {"summary": "Barriers for holes were compared with 18 photoemission values from three groups, mostly of simple oxides on GaN. A change of insulator within one group's values was 0.63 eV off, against 1.03 eV for predicting no change, but among the metal oxides alone it was hardly better than predicting no change. Barriers for electrons failed the same check (1.6 eV off, no better than no change), and oxynitrides, the interface's own dipole and the other properties are unchecked.", "properties": {"barrier for holes": {"bar": "missed, with an error in a change of 0.63 eV, where 0.5 was allowed and predicting no change gives 1.03", "least_change_taken_as_resolved": "0.65 eV"}}, "failed": {"barrier for electrons": "an error in a change of 1.63 eV, against a bar of 0.50 and 1.60 for predicting no change"}}, "known_limit": "Against 12 measured cases on GaN and SiC, ten of this method's conduction edges were within about 0.8 eV, as often high as low. MgO's was about 3 eV too low, and that of an oxide of Al and Ti 1.5 eV too high. So a change in the barrier for electrons between insulators was no better than predicting none.", "caveats": ["By our own rule, a cell is partly crystallised if its cations' strongest Bragg peak is over half a perfect crystal's. Glassy ones have 0.15 to 0.4 of it, and some lie between.", "The hybrid's gaps of these glasses can miss those of real films by about 2 eV either way. Silica's is 9.9 eV against a measured 8.9 (Afanas'ev and Stesmans, 2000), and MgO's barriers on GaN are 2.3 eV for holes and 0.1 for electrons, against a measured 1.2 and 2.8 (Supardan and colleagues, 2019)."], "quench_ps": 13.8, "partly_crystallised": false, "strongest_bragg_peak_of_the_cations": 0.242, "barriers_ev": {"electrons": 2.284, "holes": 2.089}, "r2scan_gap_at_one_k_point_ev": 2.22, "largest_force_left_ev_angstrom": 0.258, "structure_from_learned_potential": {"lattice_angstrom": [[9.567, 5.524, 0.0], [-9.567, 5.524, 0.0], [0.0, 0.0, 47.649]], "sites_fractional": [["Ga", 0.9955, 0.4983, 0.5885], ["Ga", 0.166, 0.8342, 0.5903], ["Ga", 0.0024, 0.001, 0.5874], ["Ga", 0.1688, 0.3355, 0.5873], ["Ga", 0.3365, 0.6648, 0.5872], ["Ga", 0.3421, 0.1699, 0.5905], ["Ga", 0.5029, 0.5021, 0.5877], ["Ga", 0.6698, 0.8374, 0.5897], ["Ga", 0.5003, 0.9962, 0.5886], ["Ga", 0.6684, 0.3345, 0.5869], ["Ga", 0.8349, 0.6616, 0.59], ["Ga", 0.8375, 0.1703, 0.5888], ["N", 0.166, 0.6661, 0.5769], ["N", 0.334, 0.0006, 0.5763], ["N", 0.1738, 0.1686, 0.5766], ["N", 0.336, 0.4982, 0.5741], ["N", 0.5036, 0.8335, 0.5746], ["N", 0.5011, 0.3334, 0.5747], ["N", 0.6712, 0.6708, 0.5765], ["N", 0.8361, 0.0029, 0.5748], ["N", 0.6673, 0.1653, 0.576], ["N", 0.8342, 0.4986, 0.5734], ["N", 0.9992, 0.832, 0.5759], ["N", 0.0021, 0.3361, 0.5746], ["Ga", 0.1661, 0.6666, 0.535], ["Ga", 0.3332, 0.0002, 0.535], ["Ga", 0.1683, 0.167, 0.5347], ["Ga", 0.3339, 0.4997, 0.5338], ["Ga", 0.5013, 0.8338, 0.5342], ["Ga", 0.4997, 0.333, 0.5341], ["Ga", 0.6681, 0.668, 0.535], ["Ga", 0.8332, 0.0002, 0.5343], ["Ga", 0.667, 0.1663, 0.5346], ["Ga", 0.8337, 0.5002, 0.5336], ["Ga", 0.9995, 0.8324, 0.5348], ["Ga", 0.9997, 0.3338, 0.5341], ["N", 0.0, 0.5, 0.5209], ["N", 0.1667, 0.8333, 0.5209], ["N", 0.0, 0.0, 0.5209], ["N", 0.1667, 0.3333, 0.5209], ["N", 0.3333, 0.6667, 0.5209], ["N", 0.3333, 0.1667, 0.5209], ["N", 0.5, 0.5, 0.5209], ["N", 0.6667, 0.8333, 0.5209], ["N", 0.5, 0.0, 0.5209], ["N", 0.6667, 0.3333, 0.5209], ["N", 0.8333, 0.6667, 0.5209], ["N", 0.8333, 0.1667, 0.5209], ["Ga", 0.0, 0.5, 0.4798], ["Ga", 0.1667, 0.8333, 0.4798], ["Ga", 0.0, 0.0, 0.4798], ["Ga", 0.1667, 0.3333, 0.4798], ["Ga", 0.3333, 0.6667, 0.4798], ["Ga", 0.3333, 0.1667, 0.4798], ["Ga", 0.5, 0.5, 0.4798], ["Ga", 0.6667, 0.8333, 0.4798], ["Ga", 0.5, 0.0, 0.4798], ["Ga", 0.6667, 0.3333, 0.4798], ["Ga", 0.8333, 0.6667, 0.4798], ["Ga", 0.8333, 0.1667, 0.4798], ["N", 0.1667, 0.6667, 0.4664], ["N", 0.3333, 1.0, 0.4664], ["N", 0.1667, 0.1667, 0.4664], ["N", 0.3333, 0.5, 0.4664], ["N", 0.5, 0.8333, 0.4664], ["N", 0.5, 0.3333, 0.4664], ["N", 0.6667, 0.6667, 0.4664], ["N", 0.8333, 1.0, 0.4664], ["N", 0.6667, 0.1667, 0.4664], ["N", 0.8333, 0.5, 0.4664], ["N", 0.0, 0.8333, 0.4664], ["N", 1.0, 0.3333, 0.4664], ["Ga", 0.1667, 0.6667, 0.4253], ["Ga", 0.3333, 1.0, 0.4253], ["Ga", 0.1667, 0.1667, 0.4253], ["Ga", 0.3333, 0.5, 0.4253], ["Ga", 0.5, 0.8333, 0.4253], ["Ga", 0.5, 0.3333, 0.4253], ["Ga", 0.6667, 0.6667, 0.4253], ["Ga", 0.8333, 1.0, 0.4253], ["Ga", 0.6667, 0.1667, 0.4253], ["Ga", 0.8333, 0.5, 0.4253], ["Ga", 0.0, 0.8333, 0.4253], ["Ga", 1.0, 0.3333, 0.4253], ["N", 0.0, 0.5, 0.4119], ["N", 0.1667, 0.8333, 0.4119], ["N", 0.0, 0.0, 0.4119], ["N", 0.1667, 0.3333, 0.4119], ["N", 0.3333, 0.6667, 0.4119], ["N", 0.3333, 0.1667, 0.4119], ["N", 0.5, 0.5, 0.4119], ["N", 0.6667, 0.8333, 0.4119], ["N", 0.5, 0.0, 0.4119], ["N", 0.6667, 0.3333, 0.4119], ["N", 0.8333, 0.6667, 0.4119], ["N", 0.8333, 0.1667, 0.4119], ["Ga", 0.0, 0.5, 0.3708], ["Ga", 0.1667, 0.8333, 0.3708], ["Ga", 0.0, 0.0, 0.3708], ["Ga", 0.1667, 0.3333, 0.3708], ["Ga", 0.3333, 0.6667, 0.3708], ["Ga", 0.3333, 0.1667, 0.3708], ["Ga", 0.5, 0.5, 0.3708], ["Ga", 0.6667, 0.8333, 0.3708], ["Ga", 0.5, 0.0, 0.3708], ["Ga", 0.6667, 0.3333, 0.3708], ["Ga", 0.8333, 0.6667, 0.3708], ["Ga", 0.8333, 0.1667, 0.3708], ["N", 0.1667, 0.6667, 0.3574], ["N", 0.3333, 1.0, 0.3574], ["N", 0.1667, 0.1667, 0.3574], ["N", 0.3333, 0.5, 0.3574], ["N", 0.5, 0.8333, 0.3574], ["N", 0.5, 0.3333, 0.3574], ["N", 0.6667, 0.6667, 0.3574], ["N", 0.8333, 1.0, 0.3574], ["N", 0.6667, 0.1667, 0.3574], ["N", 0.8333, 0.5, 0.3574], ["N", 0.0, 0.8333, 0.3574], ["N", 1.0, 0.3333, 0.3574], ["H", 0.3333, 1.0, 0.336], ["H", 0.1667, 0.1667, 0.336], ["H", 0.3333, 0.5, 0.336], ["H", 0.5, 0.8333, 0.336], ["H", 0.6667, 0.6667, 0.336], ["H", 0.6667, 0.1667, 0.336], ["H", 0.8333, 0.5, 0.336], ["H", 0.0, 0.8333, 0.336], ["H", 1.0, 0.3333, 0.336], ["Ga", 0.9943, 0.4995, 0.9996], ["Ga", 0.165, 0.8318, 0.9993], ["Ga", 0.996, 0.9971, 0.0011], ["Ga", 0.1674, 0.3316, 0.0022], ["Ga", 0.3304, 0.6608, 0.9983], ["Ga", 0.3271, 0.1626, 0.0007], ["Ga", 0.4992, 0.4992, 0.0012], ["Ga", 0.664, 0.8318, 0.0006], ["Ga", 0.4931, 0.9963, 0.0006], ["Ga", 0.661, 0.3266, 0.9989], ["Ga", 0.8303, 0.6596, 0.9989], ["Ga", 0.8314, 0.1643, 0.0068], ["N", 0.1647, 0.664, 0.0124], ["N", 0.3289, 0.9978, 0.0144], ["N", 0.1621, 0.1623, 0.015], ["N", 0.3324, 0.4992, 0.0142], ["N", 0.4948, 0.8301, 0.0127], ["N", 0.496, 0.3284, 0.0132], ["N", 0.6685, 0.6677, 0.0135], ["N", 0.831, 0.9979, 0.0147], ["N", 0.6631, 0.1614, 0.014], ["N", 0.8247, 0.4914, 0.0139], ["N", 0.9965, 0.8298, 0.0127], ["N", 0.9984, 0.3337, 0.0132], ["Ga", 0.1672, 0.6669, 0.0537], ["Ga", 0.3322, 0.9996, 0.0547], ["Ga", 0.1666, 0.1658, 0.0551], ["Ga", 0.3341, 0.501, 0.0547], ["Ga", 0.4988, 0.8326, 0.054], ["Ga", 0.4995, 0.3325, 0.0542], ["Ga", 0.6678, 0.6668, 0.0542], ["Ga", 0.8332, 0.9984, 0.0556], ["Ga", 0.6647, 0.1664, 0.0552], ["Ga", 0.8318, 0.4989, 0.0542], ["Ga", 0.9997, 0.8323, 0.0539], ["Ga", 0.0013, 0.3353, 0.0551], ["N", 0.0, 0.5, 0.0679], ["N", 0.1667, 0.8333, 0.0679], ["N", 0.0, 0.0, 0.0679], ["N", 0.1667, 0.3333, 0.0679], ["N", 0.3333, 0.6667, 0.0679], ["N", 0.3333, 0.1667, 0.0679], ["N", 0.5, 0.5, 0.0679], ["N", 0.6667, 0.8333, 0.0679], ["N", 0.5, 0.0, 0.0679], ["N", 0.6667, 0.3333, 0.0679], ["N", 0.8333, 0.6667, 0.0679], ["N", 0.8333, 0.1667, 0.0679], ["Ga", 0.0, 0.5, 0.109], ["Ga", 0.1667, 0.8333, 0.109], ["Ga", 0.0, 0.0, 0.109], ["Ga", 0.1667, 0.3333, 0.109], ["Ga", 0.3333, 0.6667, 0.109], ["Ga", 0.3333, 0.1667, 0.109], ["Ga", 0.5, 0.5, 0.109], ["Ga", 0.6667, 0.8333, 0.109], ["Ga", 0.5, 0.0, 0.109], ["Ga", 0.6667, 0.3333, 0.109], ["Ga", 0.8333, 0.6667, 0.109], ["Ga", 0.8333, 0.1667, 0.109], ["N", 0.1667, 0.6667, 0.1224], ["N", 0.3333, 1.0, 0.1224], ["N", 0.1667, 0.1667, 0.1224], ["N", 0.3333, 0.5, 0.1224], ["N", 0.5, 0.8333, 0.1224], ["N", 0.5, 0.3333, 0.1224], ["N", 0.6667, 0.6667, 0.1224], ["N", 0.8333, 1.0, 0.1224], ["N", 0.6667, 0.1667, 0.1224], ["N", 0.8333, 0.5, 0.1224], ["N", 0.0, 0.8333, 0.1224], ["N", 1.0, 0.3333, 0.1224], ["Ga", 0.1667, 0.6667, 0.1635], ["Ga", 0.3333, 1.0, 0.1635], ["Ga", 0.1667, 0.1667, 0.1635], ["Ga", 0.3333, 0.5, 0.1635], ["Ga", 0.5, 0.8333, 0.1635], ["Ga", 0.5, 0.3333, 0.1635], ["Ga", 0.6667, 0.6667, 0.1635], ["Ga", 0.8333, 1.0, 0.1635], ["Ga", 0.6667, 0.1667, 0.1635], ["Ga", 0.8333, 0.5, 0.1635], ["Ga", 0.0, 0.8333, 0.1635], ["Ga", 1.0, 0.3333, 0.1635], ["N", 0.0, 0.5, 0.177], ["N", 0.1667, 0.8333, 0.177], ["N", 0.0, 0.0, 0.177], ["N", 0.1667, 0.3333, 0.177], ["N", 0.3333, 0.6667, 0.177], ["N", 0.3333, 0.1667, 0.177], ["N", 0.5, 0.5, 0.177], ["N", 0.6667, 0.8333, 0.177], ["N", 0.5, 0.0, 0.177], ["N", 0.6667, 0.3333, 0.177], ["N", 0.8333, 0.6667, 0.177], ["N", 0.8333, 0.1667, 0.177], ["Ga", 0.0, 0.5, 0.218], ["Ga", 0.1667, 0.8333, 0.218], ["Ga", 0.0, 0.0, 0.218], ["Ga", 0.1667, 0.3333, 0.218], ["Ga", 0.3333, 0.6667, 0.218], ["Ga", 0.3333, 0.1667, 0.218], ["Ga", 0.5, 0.5, 0.218], ["Ga", 0.6667, 0.8333, 0.218], ["Ga", 0.5, 0.0, 0.218], ["Ga", 0.6667, 0.3333, 0.218], ["Ga", 0.8333, 0.6667, 0.218], ["Ga", 0.8333, 0.1667, 0.218], ["N", 0.1667, 0.6667, 0.2315], ["N", 0.3333, 1.0, 0.2315], ["N", 0.1667, 0.1667, 0.2315], ["N", 0.3333, 0.5, 0.2315], ["N", 0.5, 0.8333, 0.2315], ["N", 0.5, 0.3333, 0.2315], ["N", 0.6667, 0.6667, 0.2315], ["N", 0.8333, 1.0, 0.2315], ["N", 0.6667, 0.1667, 0.2315], ["N", 0.8333, 0.5, 0.2315], ["N", 0.0, 0.8333, 0.2315], ["N", 1.0, 0.3333, 0.2315], ["H", 0.3333, 1.0, 0.2529], ["H", 0.1667, 0.1667, 0.2529], ["H", 0.3333, 0.5, 0.2529], ["H", 0.5, 0.8333, 0.2529], ["H", 0.6667, 0.6667, 0.2529], ["H", 0.6667, 0.1667, 0.2529], ["H", 0.8333, 0.5, 0.2529], ["H", 0.0, 0.8333, 0.2529], ["H", 1.0, 0.3333, 0.2529], ["O", 0.1545, 0.8356, 0.628], ["O", 0.7622, 0.4379, 0.7151], ["Ta", 0.1352, 0.1576, 0.9429], ["B", 0.988, 0.9042, 0.6882], ["O", 0.3628, 0.2995, 0.8857], ["O", 0.0452, 0.8504, 0.6701], ["O", 0.7818, 0.4716, 0.666], ["O", 0.6824, 0.099, 0.7544], ["B", 0.1778, 0.9593, 0.8389], ["O", 0.2497, 0.8601, 0.9016], ["O", 0.153, 0.2648, 0.8461], ["O", 0.859, 0.2204, 0.7901], ["B", 0.9001, 0.5576, 0.95], ["O", 0.9863, 0.0223, 0.9626], ["B", 0.7516, 0.875, 0.7629], ["O", 0.8375, 0.8792, 0.7418], ["O", 0.0372, 0.9327, 0.7153], ["O", 0.9694, 0.4977, 0.9619], ["Ta", 0.2172, 0.6213, 0.7982], ["O", 0.3656, 0.6882, 0.9113], ["O", 0.5269, 0.7838, 0.8738], ["O", 0.3566, 0.5423, 0.8735], ["O", 0.0592, 0.0149, 0.7624], ["O", 0.0286, 0.4559, 0.7976], ["O", 0.2894, 0.143, 0.9619], ["B", 0.2603, 0.4957, 0.703], ["O", 0.5956, 0.5414, 0.6817], ["B", 0.5795, 0.1159, 0.6833], ["O", 0.146, 0.8482, 0.8564], ["O", 0.786, 0.9895, 0.7792], ["O", 0.5352, 0.4227, 0.9208], ["B", 0.6456, 0.4927, 0.8117], ["O", 0.6393, 0.2791, 0.9614], ["O", 0.5299, 0.5126, 0.9643], ["O", 0.1564, 0.3579, 0.6255], ["O", 0.8124, 0.4425, 0.8602], ["O", 0.8438, 0.616, 0.6262], ["O", 0.5268, 0.2451, 0.753], ["B", 0.4937, 0.9257, 0.6511], ["B", 0.3169, 0.6843, 0.6459], ["O", 0.6595, 0.8334, 0.9149], ["B", 0.3344, 0.9438, 0.7998], ["O", 0.8463, 0.1761, 0.7183], ["O", 0.0752, 0.4344, 0.8776], ["B", 0.6318, 0.6313, 0.774], ["O", 0.6174, 0.591, 0.8017], ["Ta", 0.2895, 0.9831, 0.9331], ["O", 0.3982, 0.8005, 0.6621], ["B", 0.6269, 0.8799, 0.891], ["O", 0.8533, 0.637, 0.9618], ["B", 0.2256, 0.6716, 0.7344], ["Ta", 0.06, 0.3952, 0.6514], ["O", 0.8864, 0.9314, 0.679], ["B", 0.1359, 0.1529, 0.8295], ["O", 0.4001, 0.1991, 0.6298], ["B", 0.1567, 0.8951, 0.6525], ["O", 0.2592, 0.9898, 0.8161], ["O", 0.1713, 0.3125, 0.9646], ["B", 0.8989, 0.2452, 0.6941], ["B", 0.7558, 0.1099, 0.9081], ["O", 0.6906, 0.4234, 0.7956], ["O", 0.4088, 0.0269, 0.7782], ["B", 0.3044, 0.9218, 0.7257], ["O", 0.658, 0.5594, 0.7538], ["B", 0.4774, 0.4766, 0.9388], ["Ta", 0.5627, 0.4039, 0.6529], ["B", 0.4167, 0.6701, 0.8861], ["O", 0.5175, 0.1838, 0.6692], ["B", 0.9164, 0.3608, 0.7836], ["O", 0.7046, 0.8825, 0.6281], ["O", 0.8693, 0.1823, 0.6271], ["B", 0.7148, 0.1396, 0.7277], ["B", 0.1648, 0.7938, 0.8798], ["O", 0.6239, 0.1534, 0.71], ["B", 0.3932, 0.1242, 0.7611], ["O", 0.5955, 0.0141, 0.6709], ["O", 0.4743, 0.0269, 0.9629], ["O", 0.3926, 0.338, 0.6757], ["O", 0.1053, 0.2419, 0.9092], ["O", 0.1848, 0.6738, 0.7603], ["O", 0.1717, 0.0382, 0.9171], ["B", 0.7772, 0.1049, 0.7746], ["O", 0.1992, 0.6063, 0.8407], ["O", 0.6879, 0.3651, 0.6253], ["B", 0.496, 0.3515, 0.8965], ["O", 0.376, 0.6608, 0.6236], ["O", 0.2143, 0.5595, 0.7213], ["B", 0.6735, 0.4145, 0.8594], ["O", 0.5977, 0.3412, 0.882], ["O", 0.8577, 0.3967, 0.762], ["O", 0.3308, 0.5606, 0.7917], ["O", 0.5196, 0.4896, 0.6257], ["O", 0.17, 0.4052, 0.684], ["O", 0.0879, 0.6427, 0.8809], ["B", 0.7009, 0.9162, 0.9386], ["B", 0.1685, 0.1135, 0.7778], ["Ta", 0.2267, 0.3507, 0.88], ["O", 0.1812, 0.5939, 0.6534], ["O", 0.6339, 0.7534, 0.7688], ["O", 0.3939, 0.5199, 0.7057], ["O", 0.6904, 0.0219, 0.8861], ["B", 0.5426, 0.1593, 0.9496], ["O", 0.2837, 0.004, 0.6631], ["B", 0.132, 0.5665, 0.8638], ["O", 0.8184, 0.2524, 0.9041], ["Ta", 0.9054, 0.4361, 0.8922], ["O", 0.1342, 0.1617, 0.8017], ["O", 0.3692, 0.4945, 0.9287], ["Ta", 0.6931, 0.4066, 0.7543], ["B", 0.4559, 0.4668, 0.6889], ["O", 0.759, 0.0614, 0.9344], ["O", 0.9422, 0.4596, 0.6282], ["O", 0.1198, 0.0401, 0.845], ["O", 0.3298, 0.8229, 0.8055], ["B", 0.8155, 0.4306, 0.6906], ["O", 0.6779, 0.858, 0.9635], ["O", 0.3322, 0.0406, 0.7321], ["B", 0.3927, 0.1171, 0.6522], ["O", 0.488, 0.9809, 0.6265], ["O", 0.1873, 0.8543, 0.9611], ["O", 0.3356, 0.6516, 0.9603], ["B", 0.8257, 0.4871, 0.635], ["O", 0.6239, 0.4661, 0.8402], ["Ta", 0.8625, 0.0197, 0.6462], ["B", 0.3551, 0.6116, 0.9352], ["O", 0.3034, 0.1709, 0.771], ["O", 0.8774, 0.531, 0.9206], ["O", 0.477, 0.1408, 0.9239], ["O", 0.0022, 0.0181, 0.6263], ["O", 0.2812, 0.7994, 0.7183], ["O", 0.904, 0.3715, 0.6864], ["B", 0.9799, 0.9475, 0.7396], ["O", 0.9492, 0.1974, 0.6737]]}, "structure_after_r2scan": {"lattice_angstrom": [[9.567, 5.524, 0.0], [-9.567, 5.524, 0.0], [0.0, 0.0, 47.649]], "sites_fractional": [["Ga", 0.9921, 0.4979, 0.5889], ["Ga", 0.1645, 0.8341, 0.5901], ["Ga", 0.0014, 0.001, 0.5873], ["Ga", 0.167, 0.336, 0.5879], ["Ga", 0.3351, 0.6652, 0.5872], ["Ga", 0.3383, 0.1709, 0.5895], ["Ga", 0.502, 0.5032, 0.5875], ["Ga", 0.6687, 0.8376, 0.5897], ["Ga", 0.4977, 0.996, 0.5893], ["Ga", 0.6652, 0.3342, 0.5874], ["Ga", 0.8335, 0.6621, 0.5898], ["Ga", 0.8364, 0.1702, 0.5891], ["N", 0.164, 0.6656, 0.5768], ["N", 0.3325, 0.0012, 0.5763], ["N", 0.1707, 0.1693, 0.5762], ["N", 0.3343, 0.4984, 0.5743], ["N", 0.5027, 0.8345, 0.5749], ["N", 0.4997, 0.3346, 0.5745], ["N", 0.6705, 0.6717, 0.5762], ["N", 0.8352, 0.0033, 0.5749], ["N", 0.6658, 0.1654, 0.5765], ["N", 0.8313, 0.4978, 0.5734], ["N", 0.9982, 0.8321, 0.5757], ["N", 0.0006, 0.3366, 0.5749], ["Ga", 0.1657, 0.6664, 0.5351], ["Ga", 0.3331, 0.0002, 0.535], ["Ga", 0.1678, 0.1674, 0.5346], ["Ga", 0.3335, 0.4995, 0.5339], ["Ga", 0.5013, 0.8341, 0.5343], ["Ga", 0.4998, 0.3333, 0.5341], ["Ga", 0.6681, 0.6682, 0.5349], ["Ga", 0.8331, 0.0003, 0.5344], ["Ga", 0.6668, 0.1664, 0.535], ["Ga", 0.8334, 0.5, 0.5337], ["Ga", 0.9994, 0.8325, 0.5348], ["Ga", 0.9997, 0.3339, 0.5343], ["N", 0.0, 0.5, 0.5209], ["N", 0.1667, 0.8333, 0.5209], ["N", 0.0, 0.0, 0.5209], ["N", 0.1667, 0.3333, 0.5209], ["N", 0.3333, 0.6667, 0.5209], ["N", 0.3333, 0.1667, 0.5209], ["N", 0.5, 0.5, 0.5209], ["N", 0.6667, 0.8333, 0.5209], ["N", 0.5, 0.0, 0.5209], ["N", 0.6667, 0.3333, 0.5209], ["N", 0.8333, 0.6667, 0.5209], ["N", 0.8333, 0.1667, 0.5209], ["Ga", 0.0, 0.5, 0.4798], ["Ga", 0.1667, 0.8333, 0.4798], ["Ga", 0.0, 0.0, 0.4798], ["Ga", 0.1667, 0.3333, 0.4798], ["Ga", 0.3333, 0.6667, 0.4798], ["Ga", 0.3333, 0.1667, 0.4798], ["Ga", 0.5, 0.5, 0.4798], ["Ga", 0.6667, 0.8333, 0.4798], ["Ga", 0.5, 0.0, 0.4798], ["Ga", 0.6667, 0.3333, 0.4798], ["Ga", 0.8333, 0.6667, 0.4798], ["Ga", 0.8333, 0.1667, 0.4798], ["N", 0.1667, 0.6667, 0.4664], ["N", 0.3333, 1.0, 0.4664], ["N", 0.1667, 0.1667, 0.4664], ["N", 0.3333, 0.5, 0.4664], ["N", 0.5, 0.8333, 0.4664], ["N", 0.5, 0.3333, 0.4664], ["N", 0.6667, 0.6667, 0.4664], ["N", 0.8333, 1.0, 0.4664], ["N", 0.6667, 0.1667, 0.4664], ["N", 0.8333, 0.5, 0.4664], ["N", 0.0, 0.8333, 0.4664], ["N", 1.0, 0.3333, 0.4664], ["Ga", 0.1667, 0.6667, 0.4253], ["Ga", 0.3333, 1.0, 0.4253], ["Ga", 0.1667, 0.1667, 0.4253], ["Ga", 0.3333, 0.5, 0.4253], ["Ga", 0.5, 0.8333, 0.4253], ["Ga", 0.5, 0.3333, 0.4253], ["Ga", 0.6667, 0.6667, 0.4253], ["Ga", 0.8333, 1.0, 0.4253], ["Ga", 0.6667, 0.1667, 0.4253], ["Ga", 0.8333, 0.5, 0.4253], ["Ga", 0.0, 0.8333, 0.4253], ["Ga", 1.0, 0.3333, 0.4253], ["N", 0.0, 0.5, 0.4119], ["N", 0.1667, 0.8333, 0.4119], ["N", 0.0, 0.0, 0.4119], ["N", 0.1667, 0.3333, 0.4119], ["N", 0.3333, 0.6667, 0.4119], ["N", 0.3333, 0.1667, 0.4119], ["N", 0.5, 0.5, 0.4119], ["N", 0.6667, 0.8333, 0.4119], ["N", 0.5, 0.0, 0.4119], ["N", 0.6667, 0.3333, 0.4119], ["N", 0.8333, 0.6667, 0.4119], ["N", 0.8333, 0.1667, 0.4119], ["Ga", 0.0, 0.5, 0.3708], ["Ga", 0.1667, 0.8333, 0.3708], ["Ga", 0.0, 0.0, 0.3708], ["Ga", 0.1667, 0.3333, 0.3708], ["Ga", 0.3333, 0.6667, 0.3708], ["Ga", 0.3333, 0.1667, 0.3708], ["Ga", 0.5, 0.5, 0.3708], ["Ga", 0.6667, 0.8333, 0.3708], ["Ga", 0.5, 0.0, 0.3708], ["Ga", 0.6667, 0.3333, 0.3708], ["Ga", 0.8333, 0.6667, 0.3708], ["Ga", 0.8333, 0.1667, 0.3708], ["N", 0.1667, 0.6667, 0.3574], ["N", 0.3333, 1.0, 0.3574], ["N", 0.1667, 0.1667, 0.3574], ["N", 0.3333, 0.5, 0.3574], ["N", 0.5, 0.8333, 0.3574], ["N", 0.5, 0.3333, 0.3574], ["N", 0.6667, 0.6667, 0.3574], ["N", 0.8333, 1.0, 0.3574], ["N", 0.6667, 0.1667, 0.3574], ["N", 0.8333, 0.5, 0.3574], ["N", 0.0, 0.8333, 0.3574], ["N", 1.0, 0.3333, 0.3574], ["H", 0.3333, 1.0, 0.336], ["H", 0.1667, 0.1667, 0.336], ["H", 0.3333, 0.5, 0.336], ["H", 0.5, 0.8333, 0.336], ["H", 0.6667, 0.6667, 0.336], ["H", 0.6667, 0.1667, 0.336], ["H", 0.8333, 0.5, 0.336], ["H", 0.0, 0.8333, 0.336], ["H", 1.0, 0.3333, 0.336], ["Ga", 0.9961, 0.4993, 0.9997], ["Ga", 0.1686, 0.8338, 0.9988], ["Ga", 0.9989, 0.9996, 0.0007], ["Ga", 0.1691, 0.3332, 0.0019], ["Ga", 0.3312, 0.6617, 0.9978], ["Ga", 0.3291, 0.1645, 0.0005], ["Ga", 0.5028, 0.5037, 0.0013], ["Ga", 0.6658, 0.8357, 0.0004], ["Ga", 0.4967, 0.9975, 0.9998], ["Ga", 0.6644, 0.3278, 0.9989], ["Ga", 0.8347, 0.6618, 0.9985], ["Ga", 0.8298, 0.1586, 0.0047], ["N", 0.1663, 0.6651, 0.0124], ["N", 0.3324, 0.0002, 0.014], ["N", 0.1647, 0.1643, 0.0148], ["N", 0.3339, 0.501, 0.0141], ["N", 0.4947, 0.8297, 0.0127], ["N", 0.4989, 0.3321, 0.0126], ["N", 0.6735, 0.6724, 0.013], ["N", 0.8353, 0.9974, 0.0154], ["N", 0.6652, 0.1619, 0.0137], ["N", 0.8272, 0.4933, 0.0138], ["N", 0.0003, 0.8322, 0.0123], ["N", 0.9975, 0.3311, 0.0125], ["Ga", 0.1675, 0.6672, 0.0536], ["Ga", 0.3326, 0.9998, 0.0544], ["Ga", 0.1666, 0.1659, 0.055], ["Ga", 0.3339, 0.5013, 0.0546], ["Ga", 0.4985, 0.8325, 0.0539], ["Ga", 0.4998, 0.333, 0.054], ["Ga", 0.6688, 0.6681, 0.0541], ["Ga", 0.8339, 0.9988, 0.0557], ["Ga", 0.6653, 0.1662, 0.0549], ["Ga", 0.8321, 0.4992, 0.0543], ["Ga", 0.0001, 0.8329, 0.0537], ["Ga", 0.0005, 0.3343, 0.0546], ["N", 0.0, 0.5, 0.0679], ["N", 0.1667, 0.8333, 0.0679], ["N", 0.0, 0.0, 0.0679], ["N", 0.1667, 0.3333, 0.0679], ["N", 0.3333, 0.6667, 0.0679], ["N", 0.3333, 0.1667, 0.0679], ["N", 0.5, 0.5, 0.0679], ["N", 0.6667, 0.8333, 0.0679], ["N", 0.5, 0.0, 0.0679], ["N", 0.6667, 0.3333, 0.0679], ["N", 0.8333, 0.6667, 0.0679], ["N", 0.8333, 0.1667, 0.0679], ["Ga", 0.0, 0.5, 0.109], ["Ga", 0.1667, 0.8333, 0.109], ["Ga", 0.0, 0.0, 0.109], ["Ga", 0.1667, 0.3333, 0.109], ["Ga", 0.3333, 0.6667, 0.109], ["Ga", 0.3333, 0.1667, 0.109], ["Ga", 0.5, 0.5, 0.109], ["Ga", 0.6667, 0.8333, 0.109], ["Ga", 0.5, 0.0, 0.109], ["Ga", 0.6667, 0.3333, 0.109], ["Ga", 0.8333, 0.6667, 0.109], ["Ga", 0.8333, 0.1667, 0.109], ["N", 0.1667, 0.6667, 0.1224], ["N", 0.3333, 1.0, 0.1224], ["N", 0.1667, 0.1667, 0.1224], ["N", 0.3333, 0.5, 0.1224], ["N", 0.5, 0.8333, 0.1224], ["N", 0.5, 0.3333, 0.1224], ["N", 0.6667, 0.6667, 0.1224], ["N", 0.8333, 1.0, 0.1224], ["N", 0.6667, 0.1667, 0.1224], ["N", 0.8333, 0.5, 0.1224], ["N", 0.0, 0.8333, 0.1224], ["N", 1.0, 0.3333, 0.1224], ["Ga", 0.1667, 0.6667, 0.1635], ["Ga", 0.3333, 1.0, 0.1635], ["Ga", 0.1667, 0.1667, 0.1635], ["Ga", 0.3333, 0.5, 0.1635], ["Ga", 0.5, 0.8333, 0.1635], ["Ga", 0.5, 0.3333, 0.1635], ["Ga", 0.6667, 0.6667, 0.1635], ["Ga", 0.8333, 1.0, 0.1635], ["Ga", 0.6667, 0.1667, 0.1635], ["Ga", 0.8333, 0.5, 0.1635], ["Ga", 0.0, 0.8333, 0.1635], ["Ga", 1.0, 0.3333, 0.1635], ["N", 0.0, 0.5, 0.177], ["N", 0.1667, 0.8333, 0.177], ["N", 0.0, 0.0, 0.177], ["N", 0.1667, 0.3333, 0.177], ["N", 0.3333, 0.6667, 0.177], ["N", 0.3333, 0.1667, 0.177], ["N", 0.5, 0.5, 0.177], ["N", 0.6667, 0.8333, 0.177], ["N", 0.5, 0.0, 0.177], ["N", 0.6667, 0.3333, 0.177], ["N", 0.8333, 0.6667, 0.177], ["N", 0.8333, 0.1667, 0.177], ["Ga", 0.0, 0.5, 0.218], ["Ga", 0.1667, 0.8333, 0.218], ["Ga", 0.0, 0.0, 0.218], ["Ga", 0.1667, 0.3333, 0.218], ["Ga", 0.3333, 0.6667, 0.218], ["Ga", 0.3333, 0.1667, 0.218], ["Ga", 0.5, 0.5, 0.218], ["Ga", 0.6667, 0.8333, 0.218], ["Ga", 0.5, 0.0, 0.218], ["Ga", 0.6667, 0.3333, 0.218], ["Ga", 0.8333, 0.6667, 0.218], ["Ga", 0.8333, 0.1667, 0.218], ["N", 0.1667, 0.6667, 0.2315], ["N", 0.3333, 1.0, 0.2315], ["N", 0.1667, 0.1667, 0.2315], ["N", 0.3333, 0.5, 0.2315], ["N", 0.5, 0.8333, 0.2315], ["N", 0.5, 0.3333, 0.2315], ["N", 0.6667, 0.6667, 0.2315], ["N", 0.8333, 1.0, 0.2315], ["N", 0.6667, 0.1667, 0.2315], ["N", 0.8333, 0.5, 0.2315], ["N", 0.0, 0.8333, 0.2315], ["N", 1.0, 0.3333, 0.2315], ["H", 0.3333, 1.0, 0.2529], ["H", 0.1667, 0.1667, 0.2529], ["H", 0.3333, 0.5, 0.2529], ["H", 0.5, 0.8333, 0.2529], ["H", 0.6667, 0.6667, 0.2529], ["H", 0.6667, 0.1667, 0.2529], ["H", 0.8333, 0.5, 0.2529], ["H", 0.0, 0.8333, 0.2529], ["H", 1.0, 0.3333, 0.2529], ["O", 0.148, 0.8298, 0.6278], ["O", 0.7757, 0.4446, 0.7163], ["Ta", 0.1402, 0.1661, 0.9422], ["B", 0.982, 0.8899, 0.6889], ["O", 0.3841, 0.3197, 0.8869], ["O", 0.038, 0.8346, 0.6709], ["O", 0.7735, 0.4749, 0.6666], ["O", 0.7044, 0.2005, 0.7547], ["B", 0.2292, 0.9981, 0.838], ["O", 0.2622, 0.8753, 0.9013], ["O", 0.1831, 0.2888, 0.8452], ["O", 0.8964, 0.268, 0.7862], ["B", 0.9153, 0.5692, 0.9496], ["O", 0.99, 0.0321, 0.9621], ["B", 0.776, 0.925, 0.7645], ["O", 0.8558, 0.9388, 0.7413], ["O", 0.0287, 0.9145, 0.7165], ["O", 0.979, 0.5051, 0.9619], ["Ta", 0.2636, 0.6641, 0.7954], ["O", 0.3797, 0.7088, 0.9106], ["O", 0.5583, 0.8057, 0.8764], ["O", 0.3853, 0.5654, 0.8736], ["O", 0.0708, 0.0047, 0.7632], ["O", 0.0767, 0.4955, 0.7967], ["O", 0.2928, 0.1494, 0.9616], ["B", 0.2468, 0.5169, 0.7003], ["O", 0.5827, 0.5388, 0.6837], ["B", 0.5465, 0.1223, 0.6845], ["O", 0.2024, 0.8815, 0.853], ["O", 0.7542, 0.031, 0.7725], ["O", 0.5245, 0.4179, 0.9273], ["B", 0.6485, 0.4881, 0.8142], ["O", 0.646, 0.286, 0.9612], ["O", 0.5283, 0.5547, 0.965], ["O", 0.1506, 0.3516, 0.6262], ["O", 0.8232, 0.4661, 0.8604], ["O", 0.8398, 0.6163, 0.6261], ["O", 0.5201, 0.2925, 0.7496], ["B", 0.4657, 0.9265, 0.6525], ["B", 0.2986, 0.682, 0.6446], ["O", 0.6686, 0.87, 0.9205], ["B", 0.365, 0.9877, 0.7953], ["O", 0.7993, 0.1535, 0.7152], ["O", 0.1072, 0.4635, 0.874], ["B", 0.6944, 0.6739, 0.781], ["O", 0.6648, 0.6152, 0.8073], ["Ta", 0.2953, 0.9925, 0.9333], ["O", 0.3645, 0.7985, 0.6613], ["B", 0.6494, 0.9072, 0.8939], ["O", 0.8594, 0.6414, 0.9611], ["B", 0.2271, 0.7083, 0.7302], ["Ta", 0.0449, 0.3851, 0.6508], ["O", 0.885, 0.9214, 0.6791], ["B", 0.1583, 0.1702, 0.8302], ["O", 0.3849, 0.2064, 0.6285], ["B", 0.1457, 0.8887, 0.652], ["O", 0.311, 0.0423, 0.8151], ["O", 0.1835, 0.3221, 0.9642], ["B", 0.8709, 0.2261, 0.6925], ["B", 0.7873, 0.1454, 0.9064], ["O", 0.6652, 0.4039, 0.7964], ["O", 0.4156, 0.061, 0.7712], ["B", 0.2741, 0.9584, 0.7236], ["O", 0.7111, 0.6026, 0.7588], ["B", 0.4737, 0.492, 0.9407], ["Ta", 0.5523, 0.411, 0.6532], ["B", 0.4416, 0.6913, 0.8868], ["O", 0.4946, 0.1937, 0.6687], ["B", 0.9555, 0.4137, 0.7835], ["O", 0.7065, 0.8826, 0.6281], ["O", 0.87, 0.1787, 0.6276], ["B", 0.6949, 0.1699, 0.7267], ["B", 0.1947, 0.8186, 0.8772], ["O", 0.5955, 0.1713, 0.7105], ["B", 0.3945, 0.1658, 0.7574], ["O", 0.5492, 0.01, 0.6748], ["O", 0.4763, 0.0347, 0.9623], ["O", 0.3731, 0.3514, 0.673], ["O", 0.1229, 0.2592, 0.9081], ["O", 0.2144, 0.6981, 0.7577], ["O", 0.176, 0.0465, 0.917], ["B", 0.7897, 0.1668, 0.7716], ["O", 0.2449, 0.6442, 0.8384], ["O", 0.6753, 0.367, 0.6258], ["B", 0.5084, 0.3652, 0.901], ["O", 0.3713, 0.6656, 0.6238], ["O", 0.2143, 0.6088, 0.7123], ["B", 0.6811, 0.4281, 0.8627], ["O", 0.6257, 0.3782, 0.8884], ["O", 0.8893, 0.466, 0.7676], ["O", 0.3847, 0.6136, 0.7882], ["O", 0.5219, 0.5042, 0.6257], ["O", 0.1478, 0.4079, 0.6851], ["O", 0.1117, 0.6678, 0.8763], ["B", 0.7161, 0.9681, 0.9416], ["B", 0.1667, 0.1186, 0.7785], ["Ta", 0.2497, 0.3728, 0.8798], ["O", 0.1627, 0.5837, 0.65], ["O", 0.7129, 0.8051, 0.7795], ["O", 0.3798, 0.5377, 0.7028], ["O", 0.7193, 0.0463, 0.8862], ["B", 0.5478, 0.1677, 0.9492], ["O", 0.2652, 0.0104, 0.6615], ["B", 0.1667, 0.5948, 0.8601], ["O", 0.8536, 0.2846, 0.8995], ["Ta", 0.9376, 0.4705, 0.8894], ["O", 0.1225, 0.1527, 0.803], ["O", 0.3709, 0.5096, 0.9277], ["Ta", 0.7054, 0.4274, 0.756], ["B", 0.4387, 0.4745, 0.688], ["O", 0.7875, 0.1098, 0.9339], ["O", 0.926, 0.4495, 0.6277], ["O", 0.1654, 0.0706, 0.8464], ["O", 0.3622, 0.8665, 0.8006], ["B", 0.8084, 0.4286, 0.6904], ["O", 0.6896, 0.938, 0.9686], ["O", 0.3211, 0.086, 0.728], ["B", 0.3725, 0.1263, 0.6512], ["O", 0.4845, 0.9858, 0.6272], ["O", 0.1899, 0.8601, 0.9607], ["O", 0.3332, 0.6645, 0.9594], ["B", 0.8153, 0.4858, 0.6352], ["O", 0.6125, 0.448, 0.8421], ["Ta", 0.8643, 0.0137, 0.6468], ["B", 0.3589, 0.6285, 0.9344], ["O", 0.3, 0.1991, 0.7706], ["O", 0.9109, 0.5561, 0.9196], ["O", 0.4838, 0.1507, 0.9234], ["O", 0.004, 0.0153, 0.6263], ["O", 0.2478, 0.8353, 0.7174], ["O", 0.8778, 0.3514, 0.6838], ["B", 0.9856, 0.955, 0.7402], ["O", 0.9382, 0.1843, 0.6749]]}, "definitions": "The barrier for holes is the channel's valence edge less the insulator's, and that for electrons is the insulator's conduction edge less the channel's. By our own rule, the glass's valence edge passes over one filled level for every 20 anions, which in oxides usually puts it 0.2 to 0.7 eV under the highest, and with nitrogen can put it further. Its conduction edge passes over up to as many empty levels that are spread over fewer than ten atoms.", "run_times": ["r²SCAN and HSE06 on the channel's crystal (4 atoms): 11 s on 16 vCPUs (Intel Xeon).", "melt, quench and vibrations of the glass with PET-MAD, 6 runs (119 atoms): 3,123 to 4,122 s each on 4 vCPUs (AMD EPYC).", "r²SCAN relaxation of the glass in the DFT code, 6 runs (119 atoms): 272 to 992 s each on 16 vCPUs (AMD EPYC, Intel Xeon).", "levels of the glass in the DFT code, once with HSE06 and twice with dielectric-dependent PBE0, 6 runs (119 atoms): 239 to 774 s each on 16 vCPUs (AMD EPYC, Intel Xeon).", "melt and quench of the insulator on the channel with PET-MAD, 10 runs (301 atoms): 1,010 to 2,274 s each on 16 vCPUs (AMD EPYC, Intel Xeon).", "r²SCAN relaxation of the stack in the DFT code, 10 runs (391 atoms): 358 to 926 s each on 16 vCPUs (AMD EPYC, Intel Xeon)."]}